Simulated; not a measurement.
{"formula": "Fe2CoZnN", "space_group": "P4/mmm", "property": "magnetic moments under pressure", "method": {"name": "r²SCAN, from cells of slightly less and more volume with the shape and atoms relaxed, at 0 K", "program": "dft", "known_error": "In our tests of r²SCAN on three strongly magnetic metals, the net moment's fall with pressure was within 12% of the measured one in two of them, but three times too small in YFe₂, and in 29 crystals whose d ln m/d ln V was 1 or more, another meta-GGA found no magnetic order in half, and typically differed by a factor of two in the rest."}, "notes": ["The remaining notes are on the crystal's structure and ground state.", "r²SCAN can give a metal moments that are too large, or that the real one lacks, and can choose the wrong order."], "caution": "Some of these results are doubtful; see the notes after them.", "values": {"log_moment_slope_with_log_volume": null, "hydrostatic_bulk_modulus_GPa": 190}, "structure": {"cell": {"a": 3.774, "c": 3.769}, "sites": [["Fe", "2e", 0, 0.5, 0.5], ["Co", "1a", 0, 0, 0], ["Zn", "1c", 0.5, 0.5, 0], ["N", "1b", 0, 0, 0.5]], "relaxed_in": "r²SCAN", "starting_structure": "a calculated one from the Open Quantum Materials Database"}, "ground_state": {"method": "r²SCAN", "program": "dft", "energy_above_hull_meV_per_atom": 81, "magnetic_order": "ferromagnetic"}, "notes_on_the_results": {"notes": ["With 2% less and more volume (steps of 0.02 in ln V), and the shape and atoms relaxed, in the same magnetic order, the pressure changes by +4.26 and −3.36 GPa, which is a bulk modulus of 190 GPa. Each 1% of volume changes a by 0.33% and c by 0.34%.", "The integral of the spin density's size, which is 1.36 μB per atom, changes by −1.03% when squeezed and by +2.43% when stretched. Those make no single slope, as where the spin state changes. The squeezed side alone gives a d ln m/d ln V of 0.52 and the stretched side 1.21, and neither counts as a result."]}, "run_times": {"this_property": ["r²SCAN relaxation in a fixed cell, 7 runs (5 atoms, 1,458 k-points, spin-polarised, 1 step): 8 to 13 s each on 16 vCPUs (AMD EPYC), summing to 66 s."]}}